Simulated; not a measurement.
{"formula": "Ga3AlAs4", "space_group": "P-43m", "property": "quasiparticle band gap", "method": {"name": "G₀W₀ from r²SCAN, without phonons or spin–orbit coupling, but for the values that name the coupling", "program": "dft", "known_error": "In our tests on 44 semiconductors without heavy atoms, none an oxide, G₀W₀ from r²SCAN missed the measured band gap by 0.15 eV on average, and was more often too wide."}, "notes": ["For the gap with spin–orbit coupling, each band edge is moved as the coupling moves it in r²SCAN.", "The DFT code gives the quasiparticle levels, and our own scripts extrapolate them in plane waves and k-points and interpolate them onto a denser mesh of k-points."], "values": {"band_gap_eV": 1.82, "gap_type": "direct", "valence_top_at": "Γ", "conduction_bottom_at": "Γ", "least_direct_gap_eV": 1.82, "numerical_error_eV": 0.07, "quasiparticle_weight_at_valence_top": 0.78, "quasiparticle_weight_at_conduction_bottom": 0.79, "gap_between_the_same_states_in_r²SCAN_eV": 1.3, "gap_between_the_same_states_with_bare_exchange_eV": 6.6, "band_gap_with_spin_orbit_eV": 1.72, "least_direct_gap_with_spin_orbit_eV": 1.72}, "measured": ["Measured on Ga0.75Al0.25As (alloy, F-43m): band gap 1.81 eV (film, 300 K, direct, reflectivity)."], "structure": {"cell": {"a": 5.671}, "sites": [["Ga", "3c", 0, 0.5, 0.5], ["Al", "1a", 0, 0, 0], ["As", "4e", 0.2498, 0.2498, 0.2498]], "relaxed_in": "r²SCAN", "starting_structure": "an ordered model of a disordered alloy, made by putting other elements into a structure from the Materials Project or the Crystallography Open Database and relaxing it with the learned potential PET-OMat"}, "ground_state": {"method": "r²SCAN", "program": "dft", "energy_above_hull_meV_per_atom": 3, "band_gap_eV": 1.3, "magnetic_order": "none"}, "notes_on_the_results": {"notes": ["On 54 k-points, with the screening and the empty bands cut off at 100 eV, G₀W₀'s gap is an unconverged 1.89 eV. Extrapolating the mesh, from 32 and 54 points, changes that by +0.05 eV. Extrapolating the basis, by runs with harder PAW files and cutoffs of up to 260 eV on a coarser mesh, and by a remainder that is fitted to higher cutoffs in small cells, changes it by −0.12 eV. The numerical error is about ±0.07 eV, mostly from the basis."]}, "run_times": {"this_property": ["G₀W₀@r²SCAN quasiparticle energies with their ground state, 6 runs (8 atoms): from 6 s (2 k-points, 465 bands, 100 eV screening cutoff) to 57 s (2 k-points, 1,803 bands, 260 eV screening cutoff) on 4 vCPUs (AMD EPYC), summing to 2.5 min.", "r²SCAN single point with band energies (8 atoms, 54 k-points, bands at 8 k-points): 5 s on 4 vCPUs (AMD EPYC).", "r²SCAN+SOC single point with band energies (8 atoms, 54 k-points, with a search for the band edges over many further k-points): 9 s on 16 vCPUs (AMD EPYC).", "Together these used 13 vCPU-minutes."]}}